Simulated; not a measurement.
{"formula": "Ca2NiIrO6", "space_group": "P2_1/c", "property": "effective masses", "method": {"name": "r²SCAN+U without spin–orbit coupling or phonons, as the bare bands' conductivity masses, averaged over each edge's carriers at 300 K", "program": "The DFT code and BoltzTraP2 26.3.1"}, "notes": ["A carrier's mass is the harmonic mean over directions.", "The distance to the next band is the least at one k-point, among the states within 0.1 eV of the edge.", "The masses are averaged over magnetic domains.", "Spin–orbit coupling on its heavy atoms can change the masses markedly.", "The moments are held in their order, which a real crystal may have lost at 300 K. Another order, even of nearly the same energy, can halve or double a heavy mass.", "These masses can depend strongly on the U, and with the same U two codes differed by a quarter in one of our tests. Real carriers in such a crystal may hop as small polarons, which are left out.", "The remaining notes are on the crystal's structure and ground state.", "With spin–orbit coupling a gap in r²SCAN+U is usually too narrow, so it needn't be nearer the real one than the gap without.", "The magnetic orders were compared without spin–orbit coupling, which is strong on Ir, and can change which is lowest.", "r²SCAN+U can choose the wrong magnetic order, or give one to a crystal that really has none."], "caution": "Some of these results are doubtful; see the notes after them.", "values": {"electron_mass_mₑ": 4.8, "electron_masses_by_direction_mₑ": {"at 9° from the normal to the bc plane": 3.7, "at 9° from c": 4.4, "along b": 7.6}, "electron_density_of_states_mass_mₑ": 8.5, "effective_density_of_conduction_states_at_300_K_per_cm3": 6.3e+20, "distance_to_the_next_conduction_band_of_its_spin_eV": 0.02, "hole_mass_mₑ": 3.5, "hole_masses_by_direction_mₑ": {"along b": 2.8, "at 5° from the normal to the ab plane": 3.7, "at 5° from a": 4.2}, "hole_density_of_states_mass_mₑ": 3.5, "effective_density_of_valence_states_at_300_K_per_cm3": 1.6e+20, "distance_to_the_next_valence_band_of_its_spin_eV": 0.01}, "structure": {"cell": {"a": 5.354, "b": 5.551, "c": 9.31, "beta": 124.87}, "sites": [["Ca", "4e", 0.2335, 0.0596, 0.7484], ["Ni", "2a", 0, 0, 0], ["Ir", "2d", 0.5, 0, 0.5], ["O", "4e", 0.1612, 0.194, 0.454], ["O", "4e", 0.2604, 0.7113, 0.4497], ["O", "4e", 0.3506, 0.0276, 0.2568]], "relaxed_in": "r²SCAN+U (U = 2.4 eV on Ni)", "starting_structure": "a calculated one from the Materials Project"}, "ground_state": {"method": "r²SCAN+U", "program": "dft", "energy_above_hull_meV_per_atom": 0, "magnetic_order": "antiferromagnetic"}, "notes_on_the_results": {"notes": ["The gap of these bands, 0.75 eV, is well under HSE06's, 1.86, but HSE06 can overstate the gaps of such compounds, so either may be the nearer.", "The magnetic cell is twice as large as the crystal's primitive cell. That folds the bands, so the next band can be the same one, brought from another wavevector.", "The remaining notes are on the crystal's structure and ground state.", "In its magnetic order, a distortion shifts atoms by up to 0.03 Å, which is averaged out in the structure that is given.", "The ground state's band edges weren't searched for again with spin–orbit coupling, so its gap with that may be too wide.", "The crystal has moments on Ir, which has no U, and in our tests on such compounds the gap in r²SCAN+U was typically a third of HSE06's."], "on_the_method": {"known_error": "We have no test on magnets or on bands as narrow as its electrons' and holes', whose masses depend strongly on the functional and the U, and whose real carriers often hop as small polarons."}}, "run_times": {"this_property": ["r²SCAN+U single point with band energies, 8 runs (40 atoms, 96 k-points, spin-polarised): from 1.9 min (bands at 1 k-point) to 7.3 min (bands at 295 k-points) on 16 vCPUs (AMD EPYC), summing to 40 min.", "BoltzTraP2, band interpolation and Boltzmann transport (40 atoms, 24 bands, 594 irreducible k-points): 10 s on 4 vCPUs (Intel Xeon).", "Together these used 11 vCPU-hours."]}}